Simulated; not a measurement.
{"formula": "V8Cr2Ir", "space_group": "C2/m", "property": "Bader charges", "method": {"name": "r²SCAN, with Bader's analysis of the density", "program": "our DFT code", "known_error": "In our tests on over 100 crystals, our DFT code's and VASP's mean charges of an element differed by 0.01 e in the median, and by about 0.3 e at most, in perchlorates, where our DFT code's match a calculation with all the electrons."}, "notes": ["Sites are numbered by element in the order of the structure's list, and are given only where an element's atoms differ by 0.05 e or more.", "A Bader charge is not an oxidation state: in a salt it's usually smaller, and in an alloy it also counts how the atoms share the space.", "Our own script averages the atoms' charges, and gives any maximum of the density on a bond between two like atoms of a non-metal or metalloid to those atoms.", "Electrons between the atoms, as in an electride, count as an atom's unless the density has a maximum there.", "The values leave out spin–orbit coupling.", "The remaining notes are on the crystal's structure and ground state.", "r²SCAN puts the magnetic metals Cr, Fe and Co too low in energy beside many of their compounds, so one that has been made can seem unstable, most of all where that element is among its competing phases."], "structure": {"cell": {"a": 12.269, "b": 4.144, "c": 6.463, "beta": 120.59}, "sites": [["V", "4i", 0.096, 0, 0.4604], ["V", "4i", 0.1832, 0, 0.9154], ["V", "4i", 0.3588, 0, 0.8057], ["V", "4i", 0.4511, 0, 0.2754], ["Cr", "4i", 0.2749, 0, 0.3647], ["Ir", "2a", 0, 0, 0]], "relaxed_in": "r²SCAN", "starting_structure": "a guess, made by putting other elements into another crystal's structure, and relaxing or resizing it with learned potentials"}, "values": {"mean_charges_e": {"V": 0.41, "Cr": -0.5, "Ir": -2.27}, "charges_of_unlike_sites_e": {"V1": 0.43, "V2": 0.32, "V3": 0.58, "V4": 0.31}, "mean_basin_volumes_Å3": {"V": 11.5, "Cr": 13.7, "Ir": 22.0}}, "ground_state": {"method": "r²SCAN", "program": "our DFT code", "energy_above_hull_meV_per_atom": 20, "magnetic_order": "none"}, "run_times": {"this_property": ["Our DFT code, r²SCAN single point with Bader charges (11 atoms, 640 k-points): 26 s on 16 vCPUs (AMD EPYC)."]}}